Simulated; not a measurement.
{"formula": "Pd2MoO6", "space_group": "P4_2/mnm", "property": "Bader charges", "method": {"name": "r²SCAN, with Bader's analysis of the density", "program": "our DFT code", "known_error": "In our tests on over 100 crystals, our DFT code's and VASP's mean charges of an element differed by 0.01 e in the median, and by about 0.3 e at most, in perchlorates, where our DFT code's match a calculation with all the electrons."}, "notes": ["A Bader charge is not an oxidation state: in a salt it's usually smaller, and in an alloy it also counts how the atoms share the space.", "Our own script averages the atoms' charges, and gives any maximum of the density on a bond between two like atoms of a non-metal or metalloid to those atoms.", "The remaining notes are on the crystal's structure and ground state.", "r²SCAN can choose the wrong magnetic order, or give one to a crystal that really has none."], "caution": "The crystal's structure or ground state is in some doubt; see the notes after the results.", "values": {"mean_charges_e": {"Pd": 1.43, "Mo": 2.72, "O": -0.93}, "mean_basin_volumes_Å3": {"Pd": 11.7, "Mo": 9.1, "O": 11.3}}, "structure": {"cell": {"a": 4.663, "c": 9.233}, "sites": [["Pd", "4e", 0, 0, 0.3331], ["Mo", "2a", 0, 0, 0], ["O", "4f", 0.297, 0.297, 0], ["O", "8j", 0.3114, 0.3114, 0.3407]], "relaxed_in": "r²SCAN", "starting_structure": "a calculated one from the Alexandria database"}, "ground_state": {"method": "r²SCAN", "program": "our DFT code", "energy_above_hull_meV_per_atom": 95, "magnetic_order": "antiferromagnetic"}, "notes_on_the_results": {"notes": ["The remaining notes are on the crystal's structure and ground state.", "Without a U, the gap in r²SCAN of a compound with moments on an open d shell can be several times too narrow."]}, "run_times": {"this_property": ["Our DFT code, r²SCAN single point with Bader charges (18 atoms, 192 k-points, spin-polarised): 3.0 min on 4 vCPUs (Intel Xeon)."]}}